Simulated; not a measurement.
{"formula": "BaAuSn", "space_group": "Imm2", "property": "Mössbauer parameters", "of": {"nucleus": "119Sn"}, "method": {"name": "r²SCAN", "program": "dft", "known_error": "In our tests its isomer shifts missed 27 measured ones by 0.12 mm/s on average, and its splittings were typically a quarter off, and too large for tin(II)."}, "notes": ["The parameters are for atoms at rest. Velocities are for the γ ray of 23.87 keV. The splitting has the sign of eQVzz, for the excited level's tabulated quadrupole moment Q of −132 mb (Stone, IAEA, INDC(NDS)-0833, 2021).", "The isomer shift is against CaSnO₃ or SnO₂, from the density at the nucleus by a straight line that is fitted to the measured shifts of 27 sites. How well it ranks similar crystals hasn't been tested.", "Spin–orbit coupling is left out, which can move the gradients at and beside Au and Sn. In our tests it moved some heavy elements' by next to nothing, and Bi's in Bi₂Se₃ by over half."], "values": {"sites": {"Sn": {"isomer_shift_mm_per_s": 2.05, "quadrupole_splitting_mm_per_s": -0.9, "Vzz_1e21_V_per_m2": 10.9, "asymmetry": 0.07, "Vzz_axis": "towards a neighbouring Sn"}}}, "structure": {"cell": {"a": 4.988, "b": 8.27, "c": 8.548}, "sites": [["Ba", "2a", 0, 0, 0], ["Ba", "2b", 0, 0.5, 0.0798], ["Au", "4d", 0, 0.2234, 0.3755], ["Sn", "4d", 0, 0.3107, 0.7092]], "relaxed_in": "r²SCAN", "starting_structure": "a calculated one from the Open Quantum Materials Database"}, "ground_state": {"method": "r²SCAN", "program": "dft", "energy_above_hull_meV_per_atom": 0, "magnetic_order": "none"}, "notes_on_the_results": {"notes": ["By Löwdin's projections, Sn's valence shell holds 1.44 s and 2.97 p electrons, of which the p orbital along the axis of Vzz holds 0.86 electrons, and the two across it 1.06 each on average. These counts move charge from anions to cations, so they compare only between sites with like neighbours, and to about 0.03 electron. In our tests an imbalance of under 0.2 electron followed the gradient poorly. In a few test crystals an s electron was worth about +3.6 mm/s of shift, and a p electron −0.4."]}, "run_times": {"this_property": ["r²SCAN single point with electric field gradients, 2 runs (6 atoms): 13 s (1,215 k-points) and 26 s (2,560 k-points) on 16 vCPUs (AMD EPYC).", "r²SCAN single point (6 atoms, 500 k-points): 28 s on 4 vCPUs (AMD EPYC).", "Together these used 12 vCPU-minutes."]}}